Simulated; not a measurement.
{"property": "binding of a point defect to a dislocation", "host": "GaP", "host_structure": "zinc-blende", "dislocation": "perfect 60° dislocation", "burgers_vector": "1/2⟨110⟩, 3.86 Å long", "line": "⟨110⟩", "glide_plane": "{111}", "core": "P core", "form": "glide set, with a 5/7 ring and a single period (rings as seen along the line)", "defect": "S in place of P", "series": ["Substitutes for P, and its vacancy, at the perfect 60° dislocation (P core) in GaP, by defect", "S in place of P at the dislocations of GaP, by dislocation"], "definition": "The defect's energy in the perfect crystal less that at its best place found at the core, each over the same cell without it, so that a positive value means attraction. The defect is defined by the atoms added and removed, and may take any shape. The main value has the Fermi level at the middle of each method's own gap, and on each side the charge that HSE06 makes stable there, among those found. The cores' own bands keep their filling.", "cell": "A periodic cell of 576 atoms, 15.4 Å long along the line, has two straight dislocations of opposite sign. Each lies 19 Å from the nearest other, and the cell was strained to cancel its mean stress, except along the line. They were begun undissociated, and the cell is too small for widely split partials. The two cores are chemically unlike, and can carry opposite charges, which shifts each one's electrostatic potential. One dislocation takes the defect.", "method": "Plane-wave PAW DFT in our DFT code, at 0 K, with no vibrations or spin–orbit coupling. Every run has a cutoff of 330 eV (the middle of its fade, and below the program's default for many elements) and Gaussian smearing of 0.01 eV. r²SCAN relaxed the structures, at its own lattice. The values in HSE06 and a dielectric-dependent r²SCAN hybrid (10.7% exact exchange, which is 1/ε∞ in r²SCAN) are single points on those. Each supercell's energy follows our DFT code's search for lower electronic states, magnetic ones included. The reference is a perfect supercell of 576 atoms with the same length along the line. Forces are under 0.02 eV/Å, at the k-point (¼, ¼, ¼). Charged cells have Kumagai and Oba's correction, with r²SCAN's static permittivity (a mean of 11.4), and the two cells are aligned by the potential at the atoms farthest from the cores. A charge counts only where our own test finds its carriers bound to the defect, and not spread through the cell or along a core. A carrier that only a hybrid's own relaxation would trap is missed.", "search": "At the core the learned potential PET-MAD made 57 relaxations, from unlike sites and from random leaps. At each charge of the main search another learned potential relaxed 37 starts. DFT relaxed 29 structures: the lowest of those and some sites picked for their strain or bonding, and at other charges its own lowest and some with a bond opened. The perfect crystal was searched likewise, with 4 in DFT.", "known_errors": "This kind of calculation missed its small check against measurements. In Si, r²SCAN binds neutral O 44% and neutral B 90% more strongly than measured, and neutral Au 53% more weakly, though measurements average over sites. A weaker check of sites, mostly against images of nitride alloys, passed with 9 of 10: in eight cases in GaN, AlN and diamond (four from one experiment) r²SCAN puts the solute on the observed side of the core, as its size alone would, and in GaN it picks the dislocation that gathers more Al, but not the one that gathers more Mg. Binding energies in other hosts, and the charge levels, are unchecked. In 15 repeats, a cell with 1.8 times the atoms changed r²SCAN's binding by 0.025 eV (3%) on average, and by up to 0.08 eV (20%) for a charged dopant in GaAs. In 5, a longer line changed it by 0.016 eV (1%) on average. In 29 random cases, two searches from different seeds, one twice as wide and neither with exchanges of atoms, gave main values within 0.05 eV in 25. For a vacancy and an interstitial in SiC they differed by 0.6 and 0.7 eV (19 and 66%). In 6 cases the energy at some charge differed by over 0.1 eV, so the other charges and the levels are less sure. On 67 bindings in 14 semiconductors, r²SCAN in VASP differed by 0.024 eV (2%) on average, and at most by 0.18 eV (43%), for Cu in InP. That leaves out five in which VASP ended in another spin state, and those in which it gave no value. In 58 tests of r²SCAN, PBEsol and RPBE on small cells, these settings gave forces within 0.5% of those at 600 eV with the default cores.", "doubts": ["A charged defect's binding here includes the electrostatic potential of a charged line, which depends on the distance to the other core, and in a real crystal on its screening."], "charge": {"at_the_core": 1, "in_the_perfect_crystal": 1}, "binding_energy_eV": {"r²SCAN": 0.59, "HSE06": 0.59, "dielectric-dependent r²SCAN hybrid": 0.63}, "agreement": "All find attraction. They span 0.04 eV, or 7% of their mean size.", "by_charge": {"+3": {"r²SCAN at the core": "4 Ga at 2.35–2.47 Å, 0.0 μB, but not stable while the clean core is neutral, so the core itself may hold these carriers", "r²SCAN in the perfect crystal": "not calculated"}, "+2": {"r²SCAN at the core": "4 Ga at 2.35–2.48 Å, 1.0 μB, but not stable while the clean core is neutral, so the core itself may hold these carriers", "r²SCAN in the perfect crystal": "not calculated"}, "+1": {"r²SCAN at the core": "3 Ga at 2.34–2.36 Å, 0.0 μB", "r²SCAN in the perfect crystal": "4 Ga at 2.45 Å, 0.0 μB", "binding_eV": {"r²SCAN": 0.59, "HSE06": 0.59}}, "0": {"r²SCAN at the core": "3 Ga at 2.28–2.35 Å, 1.0 μB, but not stable while the clean core is neutral, so the core itself may hold these carriers", "r²SCAN in the perfect crystal": "leaves electrons in a band"}, "−1": {"r²SCAN at the core": "3 Ga at 2.26–2.33 Å, 0.0 μB, but not stable while the clean core is neutral, so the core itself may hold these carriers", "r²SCAN in the perfect crystal": "leaves electrons in a band"}, "−3": {"r²SCAN at the core": "changes the other dislocation's bonds, probably by passing carriers to it", "r²SCAN in the perfect crystal": "not calculated"}}, "charge_levels": {"about": "Transitions between the charges that count, in eV above the perfect crystal's valence edge, so with no shallow, hydrogen-like ones. HSE06 has only the charges that r²SCAN makes stable, or nearly so, in or near its gap, at the core or in the crystal. The core's are given only within the window in which the clean core stays neutral, as judged by the clean array's bands and by opening or forming a bond to trap two carriers, with like trials of one. Here it's narrowed by a deeper trap, which separate runs found by relaxing a guest's charged form without the guest.", "r²SCAN": {"crystal's_gap": 1.85, "in_the_perfect_crystal": "none found", "window": [0.46, 1.11], "at_the_core": "none found", "binding_eV_with_the_Fermi_level_at_the_window's_ends": [0.59, 0.59]}, "HSE06": {"crystal's_gap": 2.23, "in_the_perfect_crystal": "none found", "window": [0.76, 1.51], "at_the_core": "none found", "binding_eV_with_the_Fermi_level_at_the_window's_ends": [0.59, 0.59]}}, "by_place": {"about": "r²SCAN's binding at each unlike place that it relaxed, with the charge +1 there and in the perfect crystal.", "columns": ["x from the core's middle (Å)", "y", "the clean site's volume (% over the crystal's)", "nearest atoms", "binding (eV)"], "rows": [[-4.5, -0.2, 0.2, "3 Ga at 2.34–2.36 Å", 0.59], [4.1, -0.2, -1.1, "3 Ga at 2.32–2.36 Å", 0.5], [-0.8, -3.4, -7.8, "4 Ga at 2.34–2.47 Å", 0.47], [0.8, -0.4, 6.5, "1 P + 2 Ga at 2.17–2.38 Å", 0.43], [-1.6, 3.0, 9.1, "3 Ga at 2.39–2.43 Å", 0.06], [10.0, 9.5, 0.2, "4 Ga at 2.44–2.46 Å", -0.04, "between the dislocations"], [-1.1, -0.3, -6.0, "1 P + 3 Ga at 2.23–2.50 Å", -0.2]]}, "structures_in_r²SCAN": {"about": "Of the main states. Atoms are given in Å from the guest, with z along the line, and at the core y normal to {111}. The crystal's nearest neighbours are 2.36 Å apart. A Löwdin charge depends on its basis, and suits only a comparison of the two places.", "clean_core": {"period_ang": 3.86, "in_7.71_ang_of_line": {"rings_of_3_4_5_or_7_atoms": {"5": 2, "7": 6}, "atoms_without_their_four_usual_neighbours": {"P bonded to 2 Ga and 1 P": 2, "P bonded to 3 Ga and 1 P": 2}}, "shortest_and_longest_bonds_ang": {"Ga–P": [2.29, 2.52], "P–P": [2.21, 2.21]}, "least_and_greatest_bond_angle_deg": [85, 137]}, "at_the_core": {"ang_from_the_core's_middle": 4.5, "side": "level with its middle", "clean_site's_Voronoi_volume_percent_over_the_crystal's": 0.2, "clean_site's_neighbours": {"Ga": 4}, "electron's_potential_energy_at_the_clean_site_over_the_far_atoms'_eV": 0.09, "nearest_atoms": "3 Ga at 2.34–2.36 Å", "ang_off_its_site": 0.19, "host_atoms_that_moved_over_0.3_bonds": 1, "Lowdin_charge_e": -0.17, "moment_added_to_the_cell_muB": 0.0, "charge_correction_eV": 0.06, "atoms": ["S 0.00 0.00 0.00", "Ga -0.96 0.94 -1.91", "Ga -0.53 -2.28 -0.15", "Ga -0.93 0.94 1.95", "P 0.52 -3.05 1.74", "Ga 3.49 1.03 0.15", "P 3.21 -0.15 -1.87", "P -3.21 0.15 1.93", "P -0.36 3.26 -1.82", "P 0.49 -3.08 -2.10", "P -3.23 0.15 -1.92", "P 0.10 0.11 -3.82", "P -0.35 3.27 1.97", "P 0.13 0.12 3.88", "Ga 2.74 -2.39 1.67", "P 3.42 -0.15 2.11", "P -2.73 -3.03 -0.12", "Ga 2.69 -2.44 -2.17"]}, "in_the_perfect_crystal": {"nearest_atoms": "4 Ga at 2.45 Å", "ang_off_its_site": 0.0, "host_atoms_that_moved_over_0.3_bonds": 0, "Lowdin_charge_e": -0.1, "moment_added_to_the_cell_muB": 0.0, "charge_correction_eV": 0.07, "atoms": ["S 0.00 0.00 0.00", "Ga 2.31 0.82 0.00", "Ga -1.16 0.82 2.00", "Ga -1.16 0.82 -2.00", "Ga 0.00 -2.45 0.00", "P -1.11 3.16 -1.92", "P -3.35 -0.01 -1.92", "P -1.11 3.16 1.92", "P -3.35 -0.01 1.92", "P 3.33 -0.01 1.94", "P 2.22 3.16 0.00", "P 1.12 -3.14 1.94", "P 3.33 -0.01 -1.94", "P -2.24 -3.14 0.00", "P 1.12 -3.14 -1.94", "P 0.01 -0.01 -3.86", "P 0.01 -0.01 3.86"]}}, "run_times": ["r²SCAN relaxation of the host alone in the dipole's cell, with a search for lower electronic states, in our DFT code (576 atoms): 45 s on one H100.", "a search of a defect's sites and shapes, with the learned potential PET-MAD, 2 runs (576 atoms): 235 to 263 s each on 16 vCPUs (AMD EPYC, AMD EPYC 9755).", "r²SCAN relaxation of the defect in the dipole's cell, with a search for lower electronic states, in our DFT code, 29 runs (576 atoms): 42 to 181 s each on one H100.", "relaxations with a learned potential, and not DFT, 9 runs (576 atoms): 4 to 10 s each on one shared H100.", "r²SCAN relaxation of the host after the guest has left, in the dipole's cell, with a search for lower electronic states, in our DFT code, 9 runs (576 atoms): 42 to 75 s each on one H100.", "HSE06 single point of the defect in the dipole's cell, with a search for lower electronic states, in our DFT code, 3 runs (576 atoms): 91 s each on one H100.", "HSE06 single point of the host alone in the dipole's cell, with a search for lower electronic states, in our DFT code (576 atoms): 85 s on one H100.", "r²SCAN relaxation of carriers that the clean core traps, in the dipole's cell, with a search for lower electronic states, in our DFT code, 8 runs (576 atoms): 46 to 149 s each on one H100.", "HSE06 single point of carriers that the clean core traps, in the dipole's cell, with a search for lower electronic states, in our DFT code, 2 runs (576 atoms): 87 to 97 s each on one H100.", "dielectric-dependent r²SCAN hybrid single point of the defect in the dipole's cell, with a search for lower electronic states, in our DFT code (576 atoms): 121 s on one H100.", "dielectric-dependent r²SCAN hybrid single point of the host alone in the dipole's cell, with a search for lower electronic states, in our DFT code (576 atoms): 116 s on one H100.", "r²SCAN relaxation of the host alone in the perfect supercell, with a search for lower electronic states, in our DFT code (576 atoms): 35 s on one H200.", "r²SCAN relaxation of the defect in the perfect supercell, with a search for lower electronic states, in our DFT code, 4 runs (576 atoms): 41 to 112 s each on one H100.", "HSE06 single point of the defect in the perfect supercell, with a search for lower electronic states, in our DFT code (576 atoms): 90 s on one H100.", "HSE06 single point of the host alone in the perfect supercell, with a search for lower electronic states, in our DFT code (576 atoms): 79 s on one H200.", "dielectric-dependent r²SCAN hybrid single point of the defect in the perfect supercell, with a search for lower electronic states, in our DFT code (576 atoms): 124 s on one H100.", "dielectric-dependent r²SCAN hybrid single point of the host alone in the perfect supercell, with a search for lower electronic states, in our DFT code (576 atoms): 112 s on one H200."]}